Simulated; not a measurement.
{"material": "amorphous Si₆₂Ca₃₈ oxynitride with 22% N", "family": "silicate glasses and oxynitrides", "design": {"base": "Si", "second": "Ca", "second_percent": 38, "third": null, "third_percent": 0, "fourth": null, "fourth_percent": 0, "nitrogen": 22}, "nominal_atomic_percent": {"Ca": 15.45, "N": 13.05, "O": 46.29, "Si": 25.21}, "method": "One cell of this glass, which learned potentials quenched from the melt and DFT then relaxed. One cell's values scatter about the glass's. Springs kept the hot anions from pairing. So fast a quench leaves more disorder than a real glass has, and the composition may really crystallise or unmix. VASP then calculated the cells in r²SCAN+rVV10 at one k-point, without spin. A learned potential proposes how the ions follow a strain or a field, and directions in which it slides are pinned. That can leave one cell's modulus a fifth too high. The moduli are Voigt's averages, an upper bound. Neighbours are counted within 1.32 times the cation's usual distance to its three nearest anions, and their means are over the cations. The mean bond length averages each kind of bond's median. The formation energy is from the elements' crystals and molecules, with no correction. The electrons' responses are plain r²SCAN's. The spectrum is of independent electrons on a finer mesh, with the empty bands raised by HSE06's shift. Tauc's line is fitted where α is 30,000 to 200,000 per cm, and no gap is given where it ends well below the cells' lowest transitions. The index is at 633 nm, from ε∞ in a finite field, with that spectrum's dispersion.", "check_against_measurements": {"summary": "Against measurements on dense films and bulk glasses of oxides and oxynitrides, this method's mean error, and its root-mean-square error in a change, were: density 1% low and 5% (45 cases); Young's modulus 18% low and 21% (29 cases); index 1% high and 3% (34 cases); dielectric constant κ 3% low and 37% (76 cases); Tauc gap 13% low and 23% (31 cases, and 1 with no value). Over amorphous materials of all sorts, they were 1% high and 2% for 50 bond lengths, and 1% high and 13% for 53 coordination numbers. No formation energy or thermal conductivity was compared.", "properties": {"density": {"bar": "met", "least_change_taken_as_resolved": "12%"}, "Young's modulus": {"bar": "missed, with an error in a change of 21% (23% among films), against a bar of 11% and 64% for predicting no change", "least_change_taken_as_resolved": "26%"}, "refractive index": {"bar": "missed, with an error in a change of 4.1% among films, against a bar of 3.5% and 19% for predicting no change", "least_change_taken_as_resolved": "7%"}, "dielectric constant κ": {"bar": "missed, with an error in a change of 37% (45% among films), against a bar of 15% and 90% for predicting no change", "least_change_taken_as_resolved": "45%"}, "Tauc gap": {"bar": "missed, with an error in a change of 23%, against a bar of 9% and 39% for predicting no change", "least_change_taken_as_resolved": "26%"}, "mean bond length": {"bar": "missed, with an error in a change of 2.7% among films, against a bar of 2% and 22% for predicting no change", "least_change_taken_as_resolved": "4%"}, "mean coordination number": {"bar": "missed, with an error in a change of 13% (15% among films), against a bar of 10% and 69% for predicting no change", "least_change_taken_as_resolved": "17%"}}}, "atoms_in_the_cell": {"Ca": 15, "N": 12, "O": 45, "Si": 24}, "density_g_per_cm3": 2.721, "youngs_modulus_gpa": 95.598, "mean_coordination": 4.744, "mean_bond_length_angstrom": 2.012, "formation_energy_ev_per_atom": -2.764, "static_dielectric_constant": 7.977, "refractive_index": 1.681, "tauc_gap_ev": 5.779, "bulk_modulus_gpa": 72.75, "shear_modulus_gpa": 37.314, "electronic_dielectric_constant": 2.771, "hse06_gap_between_levels_at_gamma_ev": 4.513, "failures": [], "structure_from_the_learned_potential": {"cubic_cell_side_angstrom": 10.986, "positions_angstrom": {"Ca": [[1.32, 6.385, 1.613], [0.424, 9.649, 3.684], [1.009, 0.741, 10.772], [3.122, 9.468, 0.278], [9.344, 3.099, 2.47], [1.795, 2.161, 4.976], [7.196, 8.041, 4.738], [3.898, 6.565, 8.217], [6.436, 8.617, 9.994], [3.928, 4.123, 2.301], [6.0, 0.839, 10.846], [10.713, 5.05, 5.118], [9.455, 9.59, 6.473], [5.617, 1.921, 4.051], [7.088, 0.694, 7.227]], "N": [[10.647, 2.855, 0.41], [0.725, 7.299, 8.136], [8.039, 1.698, 4.222], [7.948, 2.196, 0.395], [5.287, 1.8, 8.765], [7.373, 6.673, 10.942], [6.577, 6.125, 5.849], [6.468, 4.17, 9.999], [9.94, 9.39, 8.77], [8.189, 5.535, 8.264], [3.219, 6.28, 3.461], [1.723, 9.686, 9.34]], "O": [[10.337, 7.899, 2.183], [1.892, 4.343, 4.779], [1.943, 4.379, 0.965], [0.368, 5.202, 10.015], [2.0, 4.966, 8.005], [1.701, 2.925, 9.684], [5.199, 8.408, 3.109], [3.943, 5.577, 6.102], [1.879, 0.271, 3.632], [5.443, 6.134, 1.921], [3.384, 2.242, 3.259], [4.274, 8.834, 9.242], [9.789, 0.772, 10.024], [7.254, 10.283, 5.452], [10.563, 4.796, 7.479], [2.934, 2.465, 7.37], [9.021, 9.529, 0.316], [5.455, 9.795, 0.825], [9.389, 10.2, 4.026], [4.476, 10.937, 3.025], [2.879, 0.623, 1.067], [7.48, 10.581, 9.392], [10.22, 5.377, 2.804], [2.9, 8.418, 7.119], [9.155, 3.086, 9.003], [5.723, 4.02, 7.255], [7.795, 8.117, 7.068], [9.526, 7.152, 4.633], [10.496, 2.737, 4.696], [0.171, 7.927, 10.749], [5.04, 1.302, 6.108], [3.301, 7.591, 1.272], [9.307, 0.974, 6.558], [5.476, 2.769, 1.198], [0.505, 10.014, 1.294], [7.892, 6.908, 2.637], [4.006, 4.2, 9.148], [0.612, 9.11, 5.924], [5.311, 4.042, 4.484], [7.454, 4.527, 1.616], [1.591, 6.669, 5.639], [3.513, 10.939, 7.742], [6.997, 10.436, 2.893], [6.113, 6.667, 8.618], [8.659, 3.503, 6.374]], "Si": [[7.126, 5.7, 9.619], [3.06, 0.777, 2.663], [0.889, 3.844, 10.87], [0.57, 5.646, 8.465], [9.036, 10.302, 9.793], [9.334, 2.304, 10.458], [5.469, 3.474, 8.78], [1.389, 7.939, 6.629], [7.036, 6.121, 1.477], [9.058, 4.163, 7.811], [9.167, 2.139, 5.456], [9.475, 6.783, 3.09], [7.991, 10.965, 4.157], [6.812, 3.408, 0.566], [2.758, 5.681, 4.942], [0.364, 8.651, 9.222], [4.256, 7.152, 2.499], [4.247, 1.368, 7.476], [2.646, 3.567, 8.532], [5.482, 4.876, 5.824], [10.423, 8.909, 0.868], [7.254, 6.644, 7.271], [5.554, 9.88, 2.433], [3.083, 9.523, 8.369]]}}, "structure_relaxed_by_dft": {"cubic_cell_side_angstrom": 10.97, "positions_angstrom": {"Ca": [[1.314, 6.385, 1.643], [0.442, 9.619, 3.673], [1.012, 0.75, 10.754], [3.111, 9.455, 0.274], [9.321, 3.096, 2.468], [1.786, 2.143, 4.95], [7.163, 8.032, 4.745], [3.901, 6.566, 8.196], [6.439, 8.608, 9.948], [3.926, 4.11, 2.302], [5.967, 0.834, 10.844], [10.707, 5.022, 5.11], [9.442, 9.566, 6.459], [5.612, 1.912, 4.042], [7.053, 0.643, 7.217]], "N": [[10.64, 2.855, 0.415], [0.696, 7.294, 8.111], [8.029, 1.696, 4.213], [7.94, 2.185, 0.408], [5.258, 1.798, 8.761], [7.381, 6.672, 10.93], [6.571, 6.119, 5.845], [6.476, 4.156, 9.989], [9.906, 9.379, 8.76], [8.191, 5.536, 8.254], [3.223, 6.265, 3.468], [1.709, 9.656, 9.32]], "O": [[10.314, 7.89, 2.195], [1.893, 4.32, 4.774], [1.949, 4.397, 0.968], [0.363, 5.204, 10.002], [2.006, 4.983, 7.993], [1.714, 2.94, 9.671], [5.203, 8.388, 3.111], [3.944, 5.553, 6.103], [1.882, 0.257, 3.606], [5.428, 6.128, 1.896], [3.386, 2.232, 3.255], [4.275, 8.841, 9.217], [9.786, 0.773, 10.018], [7.249, 10.256, 5.42], [10.559, 4.773, 7.461], [2.936, 2.484, 7.342], [8.995, 9.521, 0.327], [5.451, 9.752, 0.81], [9.395, 10.194, 4.006], [4.478, 10.912, 3.004], [2.891, 0.629, 1.044], [7.459, 10.586, 9.388], [10.189, 5.37, 2.819], [2.894, 8.401, 7.101], [9.144, 3.086, 8.998], [5.743, 3.995, 7.236], [7.751, 8.132, 7.088], [9.505, 7.151, 4.657], [10.484, 2.721, 4.699], [0.152, 7.907, 10.734], [5.047, 1.285, 6.1], [3.276, 7.594, 1.291], [9.262, 0.966, 6.563], [5.465, 2.756, 1.202], [0.516, 9.994, 1.282], [7.868, 6.906, 2.653], [4.02, 4.219, 9.123], [0.609, 9.1, 5.909], [5.306, 4.029, 4.467], [7.441, 4.523, 1.623], [1.582, 6.643, 5.63], [3.479, 10.934, 7.713], [6.999, 10.428, 2.865], [6.101, 6.644, 8.615], [8.648, 3.506, 6.357]], "Si": [[7.133, 5.69, 9.614], [3.066, 0.772, 2.644], [0.892, 3.852, 10.859], [0.565, 5.645, 8.449], [9.017, 10.299, 9.788], [9.324, 2.303, 10.451], [5.479, 3.47, 8.766], [1.379, 7.92, 6.614], [7.028, 6.118, 1.476], [9.047, 4.159, 7.799], [9.143, 2.134, 5.455], [9.45, 6.784, 3.109], [7.99, 10.952, 4.133], [6.805, 3.396, 0.572], [2.759, 5.659, 4.944], [0.344, 8.635, 9.209], [4.249, 7.138, 2.502], [4.233, 1.371, 7.46], [2.654, 3.582, 8.514], [5.488, 4.86, 5.813], [10.399, 8.894, 0.872], [7.242, 6.638, 7.268], [5.558, 9.852, 2.418], [3.067, 9.516, 8.346]]}}, "run_times": ["melt and quench on the learned potential PET-MAD-S 1.6 (with VASP's single points, to correct its pressure), 6 runs (96 to 106 atoms): 5,236 to 7,865 s each on 4 vCPUs (AMD EPYC).", "r²SCAN+rVV10 relaxation in VASP, 6 runs (96 to 106 atoms): 223 to 555 s each on 16 vCPUs (AMD EPYC, Intel Xeon).", "r²SCAN response to a field in VASP, 4 runs (96 to 106 atoms): 896 to 1,855 s each on 16 vCPUs (AMD EPYC).", "r²SCAN+rVV10 force constants in VASP, 4 runs (96 to 106 atoms): 468 to 879 s each on 16 vCPUs (AMD EPYC, Intel Xeon).", "r²SCAN+rVV10 elastic constants in VASP, 6 runs (96 to 106 atoms): 672 to 1,406 s each on 16 vCPUs (AMD EPYC, Intel Xeon).", "HSE06 levels in VASP, 4 runs (96 to 106 atoms): 94 to 235 s each on 16 vCPUs (AMD EPYC).", "r²SCAN optical spectrum in VASP, 4 runs (96 to 106 atoms): 429 to 978 s each on 16 vCPUs (AMD EPYC, Intel Xeon).", "r²SCAN response to a field in VASP (again, by damped steps, as the Born charges had missed their sum rule) (96 atoms): 2,996 s on 16 vCPUs (AMD EPYC)."]}